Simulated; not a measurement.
{"material": "amorphous SiO₂/largely crystalline HfO₂ with an oxide layer of 75% W and 25% Yb", "family": "dipole layers between amorphous silica and largely crystalline hafnia", "design": {"dopant": "W", "codopant": "Yb", "share": 25}, "added_cations_1e14_per_cm2": {"W": 5.44, "Yb": 1.81}, "method": "Learned potentials made this structure. NEP89 quenched the two films, and PET-MAD relaxed them, and then, with every mass set to 25 u, melted the middle of the stack at 5000 K, held it at 3200 K for 4.5 ps, cooled it to 1400 K in 9 ps and then to 100 K, and relaxed it. r²SCAN in VASP at 420 eV (PAW, Γ point, dipole correction) then relaxed it for up to 12 steps, towards 0.12 eV/Å. Atoms tagged 0 stayed where the potentials put them, and those tagged 2 moved as one body. A threshold shift is the vacuum step of a blank, which is the same stack with a layer of HfO₂, less this stack's. The learned potential is poor for open 4f shells, so it melted Lu in place of Yb, and only the DFT relaxation tells the two apart. There Yb is trivalent, with its 4f electrons held in the core, so their levels are left out of the gap. Our DFT code has no PAW file of Eu, Gd or Yb with 4f in the core, so VASP calculated these cells. The undoped ones are our DFT code's.", "check_against_measurements": "This method missed its check: for six elements, differences between mean shifts were 0.32 V off, where 0.25 was allowed and predicting no change gives 0.44. That supports a large change's direction, and not its size. The other quantities are unchecked. No measured shift was compared for W. No measured shift was compared for Yb.", "limits": "There is no silicon channel, gate metal or fixed charge, and the layer was put at the interface by hand. The potentials have no explicit long-range electrostatics. PET-MAD's energies favour large dipoles more than r²SCAN's do, so it probably exaggerates differences between layers. The slab's free faces can set its gap. The melt's height is fixed by an assumed volume for each oxide, which the added thickness mostly repeats.", "note": "This is one small glass. Its step scatters from glass to glass by 0.6 to 1.2 V, depending on the layer, so only the mean of many is a prediction. A state's shares are of its weight inside VASP's PAW spheres, and another division would give other shares.", "zero_of_the_shifts": "The blank only adds HfO₂ to HfO₂, which should shift nothing, yet its vacuum step lies 0.26 ± 0.05 V from that of the stack with no layer, for an unknown cause. So the zero of these shifts is unsure by about that much, and those from the blank were mostly more negative than the measured ones. This layer's mean shift is negative from the blank and positive from the stack with no layer, so the calculation doesn't show which way it moves a threshold.", "threshold_shift_of_all_cells_V": {"mean": -0.183, "standard_error": 0.09, "cells": 126, "mean_from_the_stack_with_no_layer": 0.083}, "r2SCAN": {"vacuum_step_hafnia_less_silica_eV": -1.319, "slab_gap_eV": 2.148, "highest_filled_state_shares": {"O": 0.97, "Si": 0.01, "Hf": 0.0, "W": 0.02, "Yb": 0.0}, "lowest_empty_state_shares": {"O": 0.21, "Si": 0.0, "Hf": 0.0, "W": 0.78, "Yb": 0.01}, "threshold_shift_V": 0.217, "largest_force_left_eV_per_angstrom": 0.118, "dopants": {"W": {"effective_coordination_number": 4.37, "oxygen_bond_angstrom": 1.833, "share_of_its_oxygens_on_Si": 0.15, "share_of_its_oxygens_on_Hf": 0.38}, "Yb": {"effective_coordination_number": 5.41, "oxygen_bond_angstrom": 2.19, "share_of_its_oxygens_on_Si": 0.17, "share_of_its_oxygens_on_Hf": 0.08}}, "Si_O_Si_bridges": 45, "oxygens_on_one_Si": 6, "O_O_bonds": 0}, "structure_from_the_learned_potentials": {"cell_angstrom": [10.5, 10.5, 30.0], "elements": "O Si O Si O O Si Si O Si O Si O O O O Si O O O O Si Si O O O Si O O O O O Si O O O O Si O O O O Si O O Si Si Si O O O Si O O Si O O O O O O Si Si O O O O O Si Si Si Si O O O O O Hf O Hf O Hf O O O O Hf O O O Hf O O O Hf Hf O O O O O Hf O O O Hf O O O O O Hf Hf Hf Hf Hf Hf O O Hf O O O O Hf Hf O Hf O O Hf O Hf O O O O Hf Hf Hf O O O O O O O O O O W W O W W O O O O O O Yb O O O O O Yb O W W O O", "tags": "11000111100000111010100001100110101010001001010000001100100111111111110012121112111122121221121111122122122212211212212221221212222211112212121111111111111111111111111111111", "positions_angstrom": [[1.336, 4.297, 12.096], [2.033, 0.072, 14.772], [5.775, 4.204, 5.364], [0.482, 7.724, 6.007], [7.397, 4.171, 7.374], [2.7, 3.718, 9.792], [5.646, 10.321, 10.682], [4.491, 7.856, 11.966], [1.628, 0.092, 17.792], [7.151, 4.893, 5.927], [1.87, 5.605, 8.242], [2.647, 4.184, 8.253], [4.549, 8.046, 6.265], [10.038, 4.964, 7.238], [6.907, 2.654, 9.47], [7.848, 5.245, 9.926], [6.602, 6.209, 9.444], [0.224, 9.252, 5.463], [7.412, 7.654, 9.578], [6.677, 8.81, 7.378], [5.497, 9.156, 11.801], [1.114, 0.074, 5.915], [10.056, 5.0, 5.607], [2.691, 8.866, 8.168], [0.391, 0.531, 7.284], [6.373, 3.801, 11.949], [2.646, 3.606, 11.393], [0.072, 7.45, 7.583], [1.223, 1.496, 5.134], [10.296, 6.026, 9.786], [0.292, 1.425, 11.826], [8.544, 4.627, 5.103], [3.12, 9.26, 9.706], [0.797, 4.043, 5.127], [1.972, 0.011, 13.16], [3.434, 2.932, 5.418], [6.974, 10.185, 9.753], [5.918, 7.465, 6.896], [4.088, 4.281, 7.517], [10.306, 6.548, 5.125], [3.489, 7.818, 13.16], [8.363, 1.619, 7.468], [0.286, 5.98, 8.263], [2.763, 2.023, 11.714], [2.669, 10.062, 5.969], [6.79, 2.473, 11.085], [9.507, 0.617, 8.091], [7.537, 9.067, 8.724], [5.611, 6.534, 8.188], [2.092, 7.518, 5.955], [8.942, 9.605, 8.196], [4.738, 3.371, 6.321], [8.252, 2.018, 11.656], [9.777, 1.07, 9.586], [7.131, 2.637, 7.858], [1.788, 3.089, 7.38], [9.853, 3.522, 10.289], [5.706, 2.26, 7.091], [6.842, 6.506, 5.959], [3.866, 4.409, 12.07], [5.746, 1.278, 11.391], [9.661, 2.014, 10.853], [5.301, 5.012, 11.662], [5.402, 5.315, 10.097], [0.503, 3.256, 14.551], [4.401, 10.264, 9.644], [3.613, 7.938, 10.54], [1.99, 10.151, 10.537], [1.765, 0.732, 11.749], [9.304, 5.019, 10.559], [1.808, 2.898, 5.743], [3.081, 8.616, 6.603], [9.076, 7.993, 21.089], [2.042, 8.952, 24.893], [2.54, 8.006, 17.5], [5.542, 8.95, 24.889], [9.065, 4.402, 17.264], [0.284, 6.988, 20.729], [9.152, 5.446, 21.154], [3.793, 2.552, 24.455], [2.081, 2.69, 20.917], [3.856, 1.58, 20.726], [8.538, 7.194, 16.901], [0.327, 8.597, 19.384], [3.795, 4.022, 23.064], [7.294, 4.02, 23.073], [5.666, 4.16, 19.516], [2.051, 6.509, 24.838], [5.61, 7.941, 21.089], [0.292, 4.024, 23.077], [7.291, 2.548, 24.46], [7.274, 5.514, 19.328], [5.566, 0.172, 21.262], [9.041, 6.508, 24.845], [3.841, 6.841, 20.866], [0.228, 1.702, 20.764], [3.958, 0.247, 19.261], [0.309, 3.313, 19.299], [2.053, 5.409, 20.962], [2.046, 3.7, 24.885], [7.296, 1.295, 22.874], [5.666, 9.436, 19.586], [3.8, 6.55, 22.879], [0.284, 1.298, 22.879], [5.41, 8.448, 17.56], [5.545, 5.139, 23.361], [0.29, 9.27, 23.079], [7.295, 6.548, 22.882], [7.319, 3.002, 19.195], [3.79, 9.27, 23.072], [9.04, 3.699, 24.893], [8.945, 4.212, 19.483], [2.126, 4.081, 19.442], [3.793, 7.801, 24.466], [2.201, 9.453, 19.449], [0.292, 7.803, 24.473], [9.042, 5.14, 23.369], [1.938, 0.189, 21.06], [5.543, 1.256, 24.825], [7.292, 7.8, 24.469], [3.791, 1.295, 22.873], [9.035, 0.2, 21.263], [7.294, 9.267, 23.075], [5.543, 6.506, 24.839], [8.962, 9.494, 19.578], [0.29, 2.552, 24.463], [9.018, 2.772, 21.021], [5.543, 10.384, 23.356], [0.294, 6.551, 22.887], [9.04, 8.951, 24.897], [2.04, 10.387, 23.362], [5.539, 3.698, 24.886], [7.353, 6.872, 20.793], [2.073, 7.922, 21.036], [3.989, 5.811, 18.948], [9.202, 9.614, 17.412], [2.04, 1.26, 24.83], [9.04, 10.387, 23.363], [7.312, 1.591, 20.765], [2.045, 5.14, 23.363], [5.577, 2.694, 20.983], [9.038, 1.257, 24.836], [7.356, 8.27, 19.32], [5.433, 5.377, 21.193], [3.855, 3.13, 19.221], [1.983, 3.861, 17.048], [7.238, 0.261, 19.279], [0.785, 6.93, 13.335], [6.947, 4.831, 14.933], [9.752, 1.899, 16.682], [0.35, 5.274, 13.426], [10.449, 0.322, 17.128], [2.456, 1.611, 15.255], [9.854, 6.144, 16.971], [4.114, 7.243, 17.622], [2.064, 5.12, 14.515], [9.716, 5.337, 14.927], [5.484, 6.528, 12.22], [2.941, 9.442, 15.341], [3.885, 8.298, 19.474], [4.139, 6.415, 16.04], [2.523, 7.45, 14.898], [10.408, 5.982, 18.816], [4.075, 3.587, 14.973], [0.729, 6.947, 16.206], [0.498, 10.422, 15.369], [6.795, 2.356, 15.702], [8.856, 3.345, 15.471], [5.608, 4.28, 17.383], [2.181, 3.439, 15.359], [5.775, 3.797, 15.705], [9.408, 5.243, 12.186], [10.139, 0.742, 19.099]]}, "structure_after_r2SCAN": {"cell_angstrom": [10.5, 10.5, 30.0], "elements": "O Si O Si O O Si Si O Si O Si O O O O Si O O O O Si Si O O O Si O O O O O Si O O O O Si O O O O Si O O Si Si Si O O O Si O O Si O O O O O O Si Si O O O O O Si Si Si Si O O O O O Hf O Hf O Hf O O O O Hf O O O Hf O O O Hf Hf O O O O O Hf O O O Hf O O O O O Hf Hf Hf Hf Hf Hf O O Hf O O O O Hf Hf O Hf O O Hf O Hf O O O O Hf Hf Hf O O O O O O O O O O W W O W W O O O O O O Yb O O O O O Yb O W W O O", "tags": "11000111100000111010100001100110101010001001010000001100100111111111110012121112111122121221121111122122122212211212212221221212222211112212121111111111111111111111111111111", "positions_angstrom": [[1.38, 4.304, 12.093], [2.107, -0.012, 14.717], [5.775, 4.204, 5.364], [0.482, 7.724, 6.007], [7.397, 4.171, 7.374], [2.712, 3.719, 9.786], [5.637, 10.308, 10.698], [4.472, 7.833, 11.975], [1.792, -0.087, 17.763], [7.151, 4.893, 5.927], [1.87, 5.605, 8.242], [2.647, 4.184, 8.253], [4.549, 8.046, 6.265], [10.038, 4.964, 7.238], [6.905, 2.645, 9.468], [7.861, 5.249, 9.954], [6.613, 6.197, 9.441], [0.224, 9.252, 5.463], [7.42, 7.643, 9.561], [6.677, 8.81, 7.378], [5.458, 9.151, 11.819], [1.114, 0.074, 5.915], [10.056, 5.0, 5.607], [2.691, 8.866, 8.168], [0.391, 0.531, 7.284], [6.408, 3.794, 11.945], [2.67, 3.592, 11.384], [0.072, 7.45, 7.583], [1.223, 1.496, 5.134], [10.305, 6.017, 9.79], [0.29, 1.398, 11.825], [8.544, 4.627, 5.103], [3.114, 9.255, 9.702], [0.797, 4.043, 5.127], [2.009, -0.036, 13.111], [3.434, 2.932, 5.418], [6.97, 10.161, 9.774], [5.918, 7.465, 6.896], [4.088, 4.281, 7.517], [10.306, 6.548, 5.125], [3.476, 7.725, 13.17], [8.363, 1.619, 7.468], [0.286, 5.98, 8.263], [2.754, 2.005, 11.682], [2.669, 10.062, 5.969], [6.797, 2.457, 11.083], [9.507, 0.617, 8.091], [7.537, 9.067, 8.724], [5.611, 6.534, 8.188], [2.092, 7.518, 5.955], [8.942, 9.605, 8.196], [4.738, 3.371, 6.321], [8.256, 1.992, 11.645], [9.787, 1.072, 9.579], [7.131, 2.637, 7.858], [1.788, 3.089, 7.38], [9.856, 3.518, 10.305], [5.706, 2.26, 7.091], [6.842, 6.506, 5.959], [3.908, 4.36, 12.064], [5.747, 1.269, 11.397], [9.669, 2.002, 10.854], [5.325, 4.998, 11.652], [5.419, 5.285, 10.081], [0.565, 3.256, 14.485], [4.4, 10.254, 9.649], [3.595, 7.936, 10.548], [1.974, 10.149, 10.499], [1.764, 0.713, 11.723], [9.319, 5.019, 10.578], [1.808, 2.898, 5.743], [3.081, 8.616, 6.603], [9.226, 7.883, 21.061], [2.188, 8.837, 24.838], [2.72, 7.829, 17.358], [5.689, 8.835, 24.834], [9.16, 4.286, 17.281], [0.416, 6.876, 20.695], [9.298, 5.337, 21.136], [3.939, 2.438, 24.4], [2.235, 2.547, 20.868], [4.014, 1.45, 20.687], [8.48, 7.078, 16.902], [0.48, 8.48, 19.368], [3.942, 3.907, 23.01], [7.441, 3.906, 23.018], [5.815, 4.026, 19.508], [2.197, 6.394, 24.783], [5.739, 7.811, 21.027], [0.438, 3.91, 23.022], [7.438, 2.433, 24.405], [7.41, 5.38, 19.34], [5.712, 0.042, 21.218], [9.188, 6.393, 24.79], [3.979, 6.714, 20.816], [0.367, 1.601, 20.732], [4.102, 0.098, 19.246], [0.451, 3.221, 19.301], [2.202, 5.289, 20.906], [2.192, 3.586, 24.83], [7.443, 1.181, 22.819], [5.81, 9.294, 19.545], [3.947, 6.436, 22.824], [0.431, 1.184, 22.824], [5.596, 8.29, 17.533], [5.691, 5.025, 23.306], [0.436, 9.156, 23.025], [7.442, 6.434, 22.828], [7.463, 2.878, 19.177], [3.937, 9.155, 23.018], [9.187, 3.585, 24.838], [9.086, 4.1, 19.47], [2.288, 3.936, 19.413], [3.94, 7.687, 24.411], [2.356, 9.326, 19.45], [0.438, 7.689, 24.418], [9.189, 5.026, 23.314], [2.098, 0.061, 21.034], [5.69, 1.142, 24.77], [7.439, 7.686, 24.414], [3.938, 1.181, 22.819], [9.185, 0.092, 21.224], [7.441, 9.153, 23.02], [5.69, 6.391, 24.784], [9.111, 9.374, 19.562], [0.437, 2.438, 24.408], [9.156, 2.652, 20.986], [5.69, 10.269, 23.301], [0.441, 6.436, 22.833], [9.187, 8.837, 24.842], [2.187, 10.273, 23.307], [5.686, 3.584, 24.831], [7.504, 6.759, 20.765], [2.225, 7.796, 20.998], [4.133, 5.662, 18.917], [9.324, 9.487, 17.411], [2.187, 1.146, 24.775], [9.187, 10.273, 23.308], [7.459, 1.466, 20.725], [2.192, 5.026, 23.308], [5.727, 2.562, 20.96], [9.185, 1.143, 24.781], [7.515, 8.152, 19.312], [5.557, 5.252, 21.161], [4.02, 2.987, 19.198], [2.106, 3.789, 17.083], [7.381, 0.125, 19.26], [0.82, 6.883, 13.421], [6.932, 4.904, 14.864], [9.992, 1.796, 16.65], [0.372, 5.211, 13.451], [10.607, 0.17, 17.112], [2.413, 1.552, 15.218], [9.857, 6.085, 16.955], [4.301, 7.067, 17.561], [2.126, 5.087, 14.567], [9.741, 5.265, 14.979], [5.494, 6.521, 12.187], [3.092, 9.416, 15.272], [4.014, 8.146, 19.396], [4.312, 6.277, 15.951], [2.574, 7.396, 14.967], [10.436, 5.907, 18.809], [4.155, 3.473, 14.979], [0.707, 6.967, 16.216], [0.6, 10.213, 15.342], [6.953, 2.355, 15.618], [9.008, 3.216, 15.511], [5.781, 4.23, 17.382], [2.278, 3.394, 15.366], [5.879, 3.781, 15.674], [9.433, 5.233, 12.209], [10.307, 0.619, 19.077]]}, "run_times": ["melt and quench of 2 cells with the learned potential PET-MAD, 64 runs (173 atoms): 2,274 to 6,916 s each on 4 vCPUs (AMD EPYC, Intel Xeon).", "r²SCAN relaxation in VASP, 128 runs (173 atoms): 1,358 to 14,206 s each on 16 vCPUs (AMD EPYC, Intel Xeon).", "HSE06 single point in VASP, 4 runs (173 atoms): 2,264 to 3,886 s each on 16 vCPUs (AMD EPYC, Intel Xeon)."]}